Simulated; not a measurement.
{"formula": "In3(BF4)F2", "space_group": "Cmcm", "property": "one free layer's structure and bands, and the energy to peel it off the crystal", "method": {"name": "r²SCAN+rVV10, with HSE06 for the gap that is marked so", "program": "dft", "known_error": "In our tests its exfoliation energies lay within the wide scatter of measurements for three crystals and 35% under the one measurement for a fourth, the gaps of 11 monolayers were on average a fifth narrower than tunnelling spectra give on a substrate (which itself narrows them), and the ionisation energies of three dichalcogenides were within 0.15 eV of the usual values on a substrate, so that with the narrow gaps their affinities came out 0.4 to 0.6 eV too large, while wide-gap BN's ionisation energy was 1.5 eV too small. Those tests were all without HSE06."}, "notes": ["X lies along the layer's a, and Y along its b.", "The layer's values leave out spin–orbit coupling.", "The layer was relaxed with about 14 Å of vacuum between its images, keeping its symmetry, and wasn't tested for distortions or unstable vibrations. Its cell is converged to about 0.3% by its stress, with any steps made between relaxations in fixed cells.", "The space group and the ground state are the bulk crystal's, as are the sizes of the errors in the later notes, though their warnings about the method hold for the layer too.", "The remaining notes are on the crystal's structure and ground state.", "The gap of a halide in r²SCAN+rVV10 is typically 25 to 35% too narrow, by our tests."], "caution": "Some of these results are doubtful; see the notes after them.", "values": {"exfoliation_energy_meV_per_Å2": 11.4, "exfoliation_energy_meV_per_atom": 27, "exfoliation_energy_from_a_better_stacking_meV_per_Å2": 12.5, "layer_band_gap_eV": 2.19, "layer_gap_is_direct": false, "layer_least_direct_gap_eV": 2.76, "layer_valence_top_at": "Y", "layer_conduction_bottom_at": "a point 0.5 of the way from Γ to X", "layer_band_gap_hse06_eV": 2.56, "layer_ionisation_energy_eV": 5.74, "layer_electron_affinity_eV": 3.54, "layer_magnetic_order": "none", "layer_thickness_between_outermost_nuclei_Å": 5.83, "layer_strain_when_freed_percent": {"least": -2.0, "greatest": -0.5}, "layer_spacing_in_the_crystal_Å": 7.7, "shortest_contact_between_layers_Å": 3.13}, "structure": {"free_layer": {"layer_group_in_its_standard_setting": "pmma", "cell": {"a": 5.571, "b": 8.462, "gamma": 90.0}, "columns": ["element", "x", "y", "height_Å"], "atoms": [["In", 0.75, 0.2508, -1.85], ["In", 0.75, 0.7492, -1.85], ["In", 0.25, 0.0, -1.46], ["In", 0.75, 0.0, 1.46], ["In", 0.25, 0.2508, 1.85], ["In", 0.25, 0.7492, 1.85], ["B", 0.25, 0.5, -2.154], ["B", 0.75, 0.5, 2.154], ["F", 0.25, 0.3637, -2.915], ["F", 0.25, 0.6363, -2.915], ["F", 0.0425, 0.5, -1.319], ["F", 0.4575, 0.5, -1.319], ["F", 0.0, 0.1632, 0.0], ["F", 0.0, 0.8368, 0.0], ["F", 0.5, 0.1632, 0.0], ["F", 0.5, 0.8368, 0.0], ["F", 0.5425, 0.5, 1.319], ["F", 0.9575, 0.5, 1.319], ["F", 0.75, 0.3637, 2.915], ["F", 0.75, 0.6363, 2.915]], "relaxed_in": "r²SCAN+rVV10"}, "bulk_crystal": {"cell": {"a": 8.634, "b": 15.409, "c": 5.598}, "sites": [["In", "4c", 0, 0.0933, 0.25], ["In", "8g", 0.2529, 0.8801, 0.25], ["B", "4c", 0, 0.6374, 0.25], ["F", "8e", 0.1577, 0, 0], ["F", "8f", 0, 0.4159, 0.5444], ["F", "8g", 0.1334, 0.688, 0.25]], "relaxed_in": "r²SCAN+rVV10", "starting_structure": "a calculated one from the Alexandria database"}}, "ground_state": {"method": "r²SCAN+rVV10", "program": "dft", "energy_above_hull_meV_per_atom": 74, "magnetic_order": "none"}, "notes_on_the_results": {"notes": ["By an estimate from runs of rigid layers, the crystal would gain 1.1 meV/Å² by sliding its layers to another stacking.", "Where the edges lie is less sure than the gap, since other valleys may come close.", "In HSE06, by the DFT code, at the same positions and without spin–orbit coupling, the layer's gap is 2.56 eV, indirect by 0.58 eV. The crystal's gap in HSE06 is 2.57 eV.", "The shortest contact between the crystal's layers is In–F, which may be partly a chemical bond, unlike those in the van der Waals crystals of our tests."]}, "run_times": {"this_property": ["r²SCAN+rVV10 single point, 9 runs (20 atoms): from 14 s (48 k-points) to 22 s (12 k-points, cell with vacuum) on 4 vCPUs (AMD EPYC), summing to 2.7 min.", "r²SCAN+rVV10 single point, 30 runs (20 atoms, 48 k-points): 6 to 11 s each on 16 vCPUs (AMD EPYC), summing to 4.2 min.", "r²SCAN+rVV10 relaxation in a fixed cell, 4 runs (20 atoms, 12 k-points, cell with vacuum, 5 steps): 12 to 15 s each on 16 vCPUs (AMD EPYC), summing to 53 s.", "r²SCAN+rVV10 single point with band energies, 5 runs (20 atoms, 12 k-points, cell with vacuum): from 12 s (bands at 10 k-points) to 23 s (bands at 33 k-points) on 16 vCPUs (AMD EPYC), summing to 84 s.", "HSE06 single point with band energies (20 atoms, 8 k-points, bands at 2 k-points, cell with vacuum): 28 s on 32 vCPUs (AMD EPYC).", "HSE06 single point with band energies (20 atoms, 32 k-points, bands at 3 k-points): 23 s on 16 vCPUs (AMD EPYC).", "Together these used 2.2 vCPU-hours."]}}